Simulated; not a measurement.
{"formula": "Sr6Zn2Sn", "space_group": "Immm", "property": "electric field gradients and quadrupole couplings", "method": {"name": "r²SCAN", "program": "dft", "known_error": "These runs use the DFT code's usual PAW data, as the ground state did."}, "notes": ["The gradients are for atoms at rest. Vzz is the tensor's principal value of largest size. A coupling is the size of eQVzz/h, for the isotope's tabulated quadrupole moment Q (Stone, IAEA, INDC(NDS)-0833, 2021). A site's number counts its element's sites in the structure's order.", "Spin–orbit coupling is left out, which can move the gradients at and beside Sn. In our tests it moved some heavy elements' by next to nothing, and Bi's in Bi₂Se₃ by over half.", "The remaining notes are on the crystal's structure and ground state.", "r²SCAN can give a metal moments that are too large, or that the real one lacks, and can choose the wrong order."], "caution": "Some of these results are doubtful; see the notes after them.", "values": {"sites": {"Sr1": {"Vzz_1e21_V_per_m2": 5.31, "asymmetry": 0.78, "isotope": "87Sr", "quadrupole_coupling_size_MHz": 39.2, "highest_NQR_line_MHz": 6.2}, "Sr2": {"Vzz_1e21_V_per_m2": 3.78, "asymmetry": 0.41, "isotope": "87Sr", "quadrupole_coupling_size_MHz": 27.9, "highest_NQR_line_MHz": 4.58}, "Sr3": {"Vzz_1e21_V_per_m2": -5.66, "asymmetry": 0.34, "isotope": "87Sr", "quadrupole_coupling_size_MHz": 41.7, "highest_NQR_line_MHz": 6.89}, "Zn1": {"Vzz_1e21_V_per_m2": -3.07, "asymmetry": 0.6, "Vzz_axis": "along a", "isotope": "67Zn", "quadrupole_coupling_size_MHz": 9.06, "highest_NQR_line_MHz": 2.56}, "Zn2": {"Vzz_1e21_V_per_m2": 0.86, "asymmetry": 0.79, "Vzz_axis": "at 83° to its shortest bond (to Zn)", "isotope": "67Zn", "quadrupole_coupling_size_MHz": 2.53, "highest_NQR_line_MHz": 0.692}, "Sn1": {"Vzz_1e21_V_per_m2": -8.38, "asymmetry": 0.42}, "Sn2": {"Vzz_1e21_V_per_m2": 6.44, "asymmetry": 0.94}}}, "structure": {"cell": {"a": 10.653, "b": 11.209, "c": 11.448}, "sites": [["Sr", "8l", 0, 0.3102, 0.2483], ["Sr", "8m", 0.1925, 0, 0.1663], ["Sr", "8n", 0.2734, 0.3232, 0], ["Zn", "4g", 0, 0.1656, 0], ["Zn", "4i", 0, 0, 0.3908], ["Sn", "2b", 0, 0.5, 0.5], ["Sn", "2d", 0.5, 0, 0.5]], "relaxed_in": "r²SCAN", "starting_structure": "a calculated one from the Alexandria database"}, "ground_state": {"method": "r²SCAN", "program": "dft", "energy_above_hull_meV_per_atom": null, "magnetic_order": "antiferromagnetic"}, "notes_on_the_results": {"notes": ["At Zn2, a coarser mesh of k-points changes the gradient by 7%.", "At Sr1, Sr2, Sr3, Sn1 and Sn2, a coarser mesh of k-points may change the gradient by up to a quarter, or by 0.04 × 10²¹ V/m² where it is small.", "The gradients are those of the magnetic state, whose order, uneven filling of the orbitals or slight distortion can give a site a gradient or an asymmetry that the structure's symmetry forbids. Where it makes a site's atoms differ, the largest is given. Vzz runs from +2.89 to +3.78 at Sr2. An NQR line leaves out the hyperfine field of that order, which would split it.", "Where the asymmetry is near 1, Vzz's sign and axis say little.", "The remaining notes are on the crystal's structure and ground state.", "In its magnetic order, a distortion shifts atoms by up to 0.02 Å, which is averaged out in the structure that is given.", "We don't give the energy above the hull, which is in doubt."]}, "run_times": {"this_property": ["r²SCAN single point with electric field gradients (36 atoms, 96 k-points, spin-polarised): 8.2 min on 16 vCPUs (Intel Xeon).", "r²SCAN single point with electric field gradients on a coarser k-mesh as a check (36 atoms, 48 k-points, spin-polarised): 1.9 min on 16 vCPUs (Intel Xeon).", "Together these used 2.7 vCPU-hours."]}}